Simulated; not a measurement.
{"formula": "VRh5", "space_group": "Cmmm", "property": "band gap", "method": {"name": "HSE06, without phonons or spin–orbit coupling", "program": "dft", "known_error": "In our tests HSE06 closed several narrow gaps, of up to 0.3 eV, and an optical one of 0.75 eV. A zero can also be false where the real crystal has a lower symmetry."}, "structure": {"cell": {"a": 3.786, "b": 11.286, "c": 3.803}, "sites": [["V", "2a", 0, 0, 0], ["Rh", "2c", 0.5, 0, 0.5], ["Rh", "4i", 0, 0.3395, 0], ["Rh", "4j", 0, 0.1642, 0.5]], "relaxed_in": "r²SCAN", "starting_structure": "a calculated one from the Open Quantum Materials Database"}, "values": {"band_gap_eV": 0.0}, "ground_state": {"method": "r²SCAN", "program": "dft", "energy_above_hull_meV_per_atom": 0, "band_gap_eV": 0.0, "magnetic_order": "none"}, "run_times": {"this_property": ["HSE06 single point with band energies (6 atoms, 300 k-points, bands at 12 k-points): 20 s on 16 vCPUs (AMD EPYC)."]}}